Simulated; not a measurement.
{"formula": "Ba2MoO5", "space_group": "Pna2_1", "property": "spontaneous polarisation and its reversal", "method": {"name": "r²SCAN, by the Berry phase along a path from a relaxed non-polar structure, at 0 K", "program": "The DFT code, with our own scripts for that structure, the path, the branch and the barrier", "known_error": "In our tests on 22 ferroelectric phases, the polarisation at 0 K was typically 28% from the one measured at finite temperature and usually too high, by half or more in all five with barriers under 5 meV per atom. At worst it was 6.6 times the measured one in SrBi₂Ta₂O₉ and 3.5 times in Sn₂P₂S₆, or 1.9 and 2.3 times other published values, which we took up only after seeing those misses. No measurement tests the barrier or the field."}, "notes": ["The polarisation is the change from the reference, a non-polar structure halfway to the reversed crystal, on the one branch that the Berry phase follows over 6 points of a path from there to the crystal, which are interpolated and not relaxed. It is the charge that this route carries, and one that moves other atoms, or turns whole molecules, can give another size or the opposite sign.", "The reference was relaxed with its symmetry held, and is given with its own axes, origin and order of sites.", "The shifts of the crystal's sites run from the reference to the crystal, and are measured from the mean of the O atoms.", "The reference is the top of the path. Another route could be easier.", "The ideal field comes from the path's steepest slope of the energy against the polarisation, with the whole crystal turning over at once. Real crystals switch at far lower fields, by moving the walls between domains, if they don't break down first.", "Of six far references that were found, DFT was given only the two that a learned potential, PET-OMat, chose after relaxing each itself. No value here is the potential's.", "The remaining notes are on the crystal's structure and ground state.", "In a wide-gap oxide of Ti, V, Nb, Ta, Mo or W, the gap in r²SCAN is typically 0 to 15% below the measured edge of absorption, by our tests."], "caution": "Some of these results are doubtful; see the notes after them.", "structure": {"cell": {"a": 7.474, "b": 11.373, "c": 5.825}, "sites": [["Ba", "4a", 0.0228, 0.2123, 0.0045], ["Ba", "4a", 0.1898, 0.4158, 0.5], ["Mo", "4a", 0.1894, 0.0692, 0.5054], ["O", "4a", 0.0138, 0.0029, 0.7158], ["O", "4a", 0.0354, 0.1958, 0.4754], ["O", "4a", 0.1638, 0.6192, 0.2282], ["O", "4a", 0.182, 0.6138, 0.7467], ["O", "4a", 0.2249, 0.4101, 0.9716]], "relaxed_in": "r²SCAN", "starting_structure": "a guess, made by putting other elements into another crystal's structure, and relaxing or resizing it with learned potentials"}, "values": {"spontaneous_polarisation_μC_per_cm2": 25.8, "switching_barrier_upper_bound_meV_per_atom": 4.2, "polar_well_depth_upper_bound_meV_per_atom": 4.2, "ideal_switching_field_upper_bound_MV_per_cm": 2.6, "its_components_along_the_axes_μC_per_cm2": {"c": 25.8}, "quanta_between_branches_μC_per_cm2": {"c": 18.8}, "shifts_along_the_polarisation_Å": {"Ba1": 0.16, "Ba2": 0.13, "Mo": 0.16, "O1": -0.07, "O2": -0.01, "O3": 0.06, "O4": 0.05, "O5": -0.03}, "reference_band_gap_eV": 2.49, "reference_energy_above_the_crystal_meV_per_atom": 4.2, "reference_structure": {"space_group": "Pnma", "cell": {"a": 7.416, "b": 5.757, "c": 11.449}, "sites": [["Ba", "4c", 0.0241, 0.25, 0.2105], ["Ba", "4c", 0.3146, 0.25, 0.9159], ["Mo", "4c", 0.3169, 0.25, 0.5674], ["O", "4a", 0, 0, 0], ["O", "4c", 0.2244, 0.25, 0.4098], ["O", "4c", 0.471, 0.25, 0.6947], ["O", "8d", 0.1752, 0.0104, 0.6156]]}}, "ground_state": {"method": "r²SCAN", "program": "dft", "energy_above_hull_meV_per_atom": 0, "magnetic_order": "none"}, "notes_on_the_results": {"notes": ["The path has a gap at every point that was calculated.", "The search went on to far references, which take a large shear, or a shift of over 1.2 Å for some atom or 0.56 Å as a root mean square. Their paths' values are printed only for comparison, since a real crystal may well not switch by so long a route.", "A far one, in space group C222_1, lies 218 meV per atom above the crystal. Its unrelaxed path's barrier is 746 meV per atom, and it carries 7.0 μC/cm².", "A far one, in space group Pmma, lies 492 meV per atom above the crystal. It gives no polarisation, since it has no gap, or one under 0.15 eV, in r²SCAN (whose gaps are usually too narrow)."]}, "run_times": {"this_property": ["r²SCAN relaxation, 6 runs (32 atoms): from 11 s (24 k-points, 2 steps) to 86 s (168 k-points, 7 steps) on 16 vCPUs (AMD EPYC), summing to 4.0 min.", "r²SCAN single point, 2 runs (32 atoms): 14 s (80 k-points) and 27 s (105 k-points) on 16 vCPUs (AMD EPYC).", "r²SCAN single point with band energies, 4 runs (32 atoms, 24 k-points): from 11 s (bands at 28 k-points) to 31 s (bands at 40 k-points) on 16 vCPUs (AMD EPYC), summing to 73 s.", "r²SCAN single point with band energies (32 atoms, 24 k-points, bands at 4 k-points): 33 s on 4 vCPUs (AMD EPYC).", "r²SCAN single point with Berry-phase polarisation, 17 runs (32 atoms): from 89 s (72 k-points) to 2.2 min (80 k-points) on 16 vCPUs (AMD EPYC), summing to 31 min.", "The learned potential PET-OMat, screening of polarisation-switching paths (32 atoms, 6 paths): 85 s on 4 vCPUs (AMD EPYC).", "Together these used 9.9 vCPU-hours."]}}